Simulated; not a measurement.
{"formula": "Ca4SiP4", "space_group": "P4_2/nmc", "property": "elastic stiffness", "method": {"name": "r²SCAN, from the stresses under strains of about 1% with the atoms relaxed, at 0 K", "program": "dft", "known_error": "In our tests of r²SCAN on semiconductors and insulators without moments, the bulk modulus was typically 6% from the measured one (167 crystals), and the shear modulus 4%, mostly too high (57)."}, "notes": ["The constants are the independent ones, in Voigt's notation, with x along a and y in the plane of a and b.", "The first three moduli are a polycrystal's, as Hill's means of Reuss's and Voigt's bounds, and they give the sound speeds and the Debye temperature. The hydrostatic bulk modulus is a single crystal's, in the limit of zero pressure. The minimum conductivity is Cahill's estimate of what vibrations alone would carry in the same solid fully disordered, at high temperature, and isn't the crystal's.", "An elastically stable crystal can still have unstable vibrations."], "caution": "The crystal's structure or ground state is in some doubt; see the notes after the results.", "structure": {"origin_choice": 2, "cell": {"a": 8.256, "c": 6.116}, "sites": [["Ca", "8g", 0.25, 0.0196, 0.5696], ["Si", "2a", 0.75, 0.25, 0.75], ["P", "8g", 0.25, 0.5224, 0.0435]], "relaxed_in": "r²SCAN", "starting_structure": "a calculated one from the Alexandria database"}, "values": {"bulk_modulus_GPa": 59.8, "shear_modulus_GPa": 37.1, "young_modulus_GPa": 92.3, "poisson_ratio": 0.24, "elastically_stable": true, "elastic_constants_GPa": {"C11": 112, "C12": 38.9, "C13": 36.5, "C33": 92.4, "C44": 35.8, "C66": 47.5}, "density_g_per_cm3": 2.49, "hydrostatic_bulk_modulus_GPa": 59.5, "bulk_modulus_bounds_GPa": [59.5, 60.1], "shear_modulus_bounds_GPa": [36.7, 37.5], "universal_anisotropy_index": 0.12, "bulk_over_shear_modulus": 1.61, "young_moduli_along_x_y_z_GPa": [92.0, 92.0, 74.8], "linear_compressibilities_along_x_y_z_per_TPa": [4.94, 4.94, 6.92], "longitudinal_sound_speed_km_per_s": 6.63, "transverse_sound_speed_km_per_s": 3.86, "mean_sound_speed_km_per_s": 4.29, "debye_temperature_K": 448, "minimum_lattice_thermal_conductivity_W_per_m_K": 0.98}, "ground_state": {"method": "r²SCAN", "program": "dft", "energy_above_hull_meV_per_atom": 29, "magnetic_order": "none"}, "notes_on_the_results": {"notes": ["The remaining notes are on the crystal's structure and ground state.", "The crystal lies 29 meV per atom above another structure of this formula, one from the Materials Project in space group P-43n.", "At its size, the gap in r²SCAN is typically 20 to 40% too narrow, by our tests, and can be under half the real one."]}, "run_times": {"this_property": ["r²SCAN relaxation in a fixed cell for the elastic constants, 5 runs (18 atoms, 175 k-points): from 11 s (1 step) to 36 s (4 steps) on 16 vCPUs (AMD EPYC), summing to 2.1 min."]}}